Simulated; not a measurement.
{"formula": "Pd5Cu5B2", "space_group": "F-43m", "property": "Raman spectrum", "method": {"name": "harmonic modes at Γ, from force constants by perturbation theory in r²SCAN", "program": "The DFT code, with our own scripts for the modes and their symmetries", "known_error": "In our tests on 8 metals, half of 23 measured Raman lines were met within 2.1%, but three were 13 to 15% off."}, "notes": ["Only a few kinds of bond are examined in naming a mode's motion, so it may also stretch others.", "The lines' areas aren't calculated.", "The k-points can move a metal's low modes far: in our tests a denser mesh raised one by half in one metal, and made a large imaginary one real in another."], "caution": "Some of these results are doubtful; see the notes after them.", "structure": {"cell": {"a": 10.517}, "sites": [["Pd", "16e", 0.1549, 0.1549, 0.1549], ["Pd", "24f", 0.3055, 0, 0], ["Cu", "16e", 0.9167, 0.9167, 0.9167], ["Cu", "24g", 0.5763, 0.25, 0.25], ["B", "16e", 0.362, 0.362, 0.362]], "relaxed_in": "r²SCAN", "starting_structure": "a measured one from the Crystallography Open Database"}, "values": {"lines_allowed_by_symmetry": 21, "strongest_line_cm-1": null, "strongest_line_percent_of_area": null, "strongest_line_efficiency_1e-9_per_cm_per_sr": null, "total_efficiency_1e-9_per_cm_per_sr": null, "lines": [{"frequency_cm-1": 77, "symmetry": "E", "kinetic_energy_and_motion": "Cu 53%, Pd 46%"}, {"frequency_cm-1": 84, "symmetry": "T2", "kinetic_energy_and_motion": "Pd 60%, Cu 36%"}, {"frequency_cm-1": 112, "symmetry": "E", "kinetic_energy_and_motion": "Pd 50%, Cu 49%"}, {"frequency_cm-1": 118, "symmetry": "T2", "kinetic_energy_and_motion": "Cu 50%, Pd 50%"}, {"frequency_cm-1": 123, "symmetry": "T2", "kinetic_energy_and_motion": "Cu 80%, Pd 19%"}, {"frequency_cm-1": 147, "symmetry": "T2", "kinetic_energy_and_motion": "Cu 79%, Pd 21%"}, {"frequency_cm-1": 149, "symmetry": "T2", "kinetic_energy_and_motion": "Pd 89%"}, {"frequency_cm-1": 158, "symmetry": "A1", "kinetic_energy_and_motion": "Pd 98%"}, {"frequency_cm-1": 162, "symmetry": "T2", "kinetic_energy_and_motion": "Pd 68%, Cu 30%"}, {"frequency_cm-1": 166, "symmetry": "A1", "kinetic_energy_and_motion": "Cu 99%"}, {"frequency_cm-1": 168, "symmetry": "E", "kinetic_energy_and_motion": "Pd 65%, Cu 35%"}, {"frequency_cm-1": 203, "symmetry": "T2", "kinetic_energy_and_motion": "Pd 93%"}, {"frequency_cm-1": 215, "symmetry": "A1", "kinetic_energy_and_motion": "Pd 97%"}, {"frequency_cm-1": 219, "symmetry": "E", "kinetic_energy_and_motion": "Cu 63%, Pd 37%"}, {"frequency_cm-1": 226, "symmetry": "T2", "kinetic_energy_and_motion": "Cu 74%, Pd 26%"}, {"frequency_cm-1": 233, "symmetry": "T2", "kinetic_energy_and_motion": "Cu 98%"}, {"frequency_cm-1": 257, "symmetry": "A1", "kinetic_energy_and_motion": "Cu 97%"}, {"frequency_cm-1": 376, "symmetry": "T2", "kinetic_energy_and_motion": "B 91%; stretches Pd–B"}, {"frequency_cm-1": 444, "symmetry": "E", "kinetic_energy_and_motion": "B 97%; stretches Pd–B"}, {"frequency_cm-1": 510, "symmetry": "T2", "kinetic_energy_and_motion": "B 98%; stretches Pd–B"}, {"frequency_cm-1": 567, "symmetry": "A1", "kinetic_energy_and_motion": "B 98%; stretches Pd–B"}], "optical_modes_by_where_symmetry_allows_them": {"Raman": "5A1 + 5E", "Raman and infrared": "11T2", "neither Raman nor infrared": "7T1"}}, "ground_state": {"method": "r²SCAN", "program": "dft", "energy_above_hull_meV_per_atom": 27, "magnetic_order": "none"}, "notes_on_the_results": {"notes": ["In r²SCAN the crystal has no gap, so any laser would be in resonance.", "A separate calculation of its harmonic spectrum, by frozen waves, found no imaginary mode at its own wavevectors."]}, "run_times": {"this_property": ["r²SCAN DFPT Γ-point phonons with their ground state (24 atoms, 7×7×7 k-mesh): 1.7 h on 16 vCPUs (AMD EPYC)."]}}